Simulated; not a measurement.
{"formula": "Ba2Pd7In12", "space_group": "P-6", "property": "plasma frequency and Fermi velocity", "method": {"name": "r²SCAN", "program": "The DFT code and BoltzTraP2 26.3.1", "known_error": "In our tests on 28 metals, its plasma frequencies missed the measured ones by 13% in the median and were mostly too high, most of all in the magnets Fe and FeSn, at 1.7 and 2.6 times the measured."}, "notes": ["BoltzTraP2 interpolated the bands from 1029 irreducible k-points. The sums over the Fermi surface are at 300 K, without spin–orbit coupling. The plasma frequency is Drude's, unscreened. All electrons are taken to have one mean free path λ, which isn't calculated. Correlations that make electrons heavier are left out."], "values": {"plasma_frequency_eV": 3.46, "rms_fermi_velocity_1e5_m_per_s": 5.15, "resistivity_times_mean_free_path_1e-16_ohm_m2": 23.1, "lowest_plasma_frequency_eV": 2.27, "highest_plasma_frequency_eV": 5.06, "resistivity_times_mean_free_path_along_best_axis_1e-16_ohm_m2": 11.6, "resistivity_times_mean_free_path_along_worst_axis_1e-16_ohm_m2": 45.8}, "structure": {"cell": {"a": 10.977, "c": 4.464}, "sites": [["Ba", "1a", 0, 0, 0], ["Ba", "1d", "1/3", "2/3", 0.5], ["Pd", "1e", "2/3", "1/3", 0], ["Pd", "3j", 0.0283, 0.4504, 0], ["Pd", "3k", 0.2534, 0.2386, 0.5], ["In", "3j", 0.1364, 0.7414, 0], ["In", "3j", 0.3784, 0.1959, 0], ["In", "3k", 0.0272, 0.2815, 0.5], ["In", "3k", 0.5453, 0.4212, 0.5]], "relaxed_in": "r²SCAN", "starting_structure": "a calculated one from the Alexandria database"}, "ground_state": {"method": "r²SCAN", "program": "dft", "energy_above_hull_meV_per_atom": 26, "magnetic_order": "none"}, "notes_on_the_results": {"notes": ["The plasma frequency is 2.27 eV in the ab plane and 5.06 along c, with a root mean square of 3.46. On their own k-mesh, these sums have 0.38 states per eV and atom at the Fermi level.", "The resistivity times λ is 45.8 × 10⁻¹⁶ Ω m² in the ab plane and 11.6 along c, with a harmonic mean of 23.1."]}, "run_times": {"this_property": ["r²SCAN single point with band energies, 10 runs (21 atoms, 144 k-points): from 35 s (bands at 30 k-points) to 4.3 min (bands at 320 k-points) on 16 vCPUs, summing to 25 min.", "BoltzTraP2, band interpolation and Boltzmann transport, 5 runs (21 atoms): from 3 s (11 bands, 30 irreducible k-points) to 13 s (12 bands, 1,029 irreducible k-points) on 4 vCPUs (AMD EPYC), summing to 30 s.", "Together these used 6.6 vCPU-hours."]}}